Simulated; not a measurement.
{"formula": "Na2ZrS3", "space_group": "C2/m", "property": "effective masses", "method": {"name": "r²SCAN without spin–orbit coupling or phonons, as the bare bands' conductivity masses, averaged over each edge's carriers at 300 K", "program": "The DFT code and BoltzTraP2 26.3.1", "known_error": "In our tests against HSE06 with spin–orbit coupling, r²SCAN's mean masses were 8% off for the electrons of 12 semiconductors and 13% off for the holes of nine, which were mostly too light."}, "notes": ["A carrier's mass is the harmonic mean over directions.", "The distance to the next band is the least at one k-point, among the states within 0.1 eV of the edge.", "Coordinates of k are in the reciprocal axes of the conventional cell.", "The remaining notes are on the crystal's structure and ground state.", "The gap in r²SCAN is typically 20 to 30% too narrow, by our tests."], "values": {"electron_mass_mₑ": 0.83, "electron_masses_by_direction_mₑ": {"at 12° from [101]": 0.64, "along b": 0.75, "at 10° from [10−1]": 1.4}, "electron_density_of_states_mass_mₑ": 0.9, "effective_density_of_conduction_states_at_300_K_per_cm3": 2.1e+19, "conduction_bottom_at": "zone-boundary point k = (0, 1, 0)", "distance_to_the_next_conduction_band_eV": 0.22, "hole_mass_mₑ": 1.0, "hole_masses_by_direction_mₑ": {"along a": 0.67, "along b": 0.83, "normal to the ab plane": 4.7}, "hole_density_of_states_mass_mₑ": 1.6, "effective_density_of_valence_states_at_300_K_per_cm3": 5e+19, "valence_top_at": "Γ", "distance_to_the_next_valence_band_eV": 0.0}, "structure": {"cell": {"a": 6.661, "b": 11.546, "c": 6.934, "beta": 108.94}, "sites": [["Na", "2a", 0, 0, 0], ["Na", "2d", 0, 0.5, 0.5], ["Na", "4g", 0, 0.3419, 0], ["Zr", "4h", 0, 0.1682, 0.5], ["S", "4i", 0.214, 0, 0.7224], ["S", "8j", 0.2442, 0.1807, 0.2771]], "relaxed_in": "r²SCAN", "starting_structure": "a calculated one from the Materials Project"}, "ground_state": {"method": "r²SCAN", "program": "dft", "energy_above_hull_meV_per_atom": 0, "magnetic_order": "none"}, "run_times": {"this_property": ["r²SCAN single point with band energies, 5 runs (12 atoms, 36 k-points): from 9 s (bands at 296 k-points) to 15 s (bands at 260 k-points) on 16 vCPUs, summing to 60 s.", "r²SCAN single point with band energies, 2 runs (12 atoms, 36 k-points): 5 s (bands at 1 k-point) and 14 s (bands at 9 k-points) on 4 vCPUs.", "BoltzTraP2, band interpolation and Boltzmann transport (12 atoms, 6 bands, 600 irreducible k-points): 29 s on 4 vCPUs (Intel Xeon).", "Together these used 19 vCPU-minutes."]}}